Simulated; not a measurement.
{"formula": "CeRuIn", "space_group": "C2/m", "property": "electric field gradients and quadrupole couplings", "method": {"name": "r²SCAN", "program": "dft", "known_error": "In our tests on 74 crystals, 83 quadrupole couplings of various elements lay typically 10% from the measured ones, and within 25% four times in five, though small ones can be far off."}, "notes": ["The gradients are for atoms at rest. Vzz is the tensor's principal value of largest size. A coupling is the size of eQVzz/h, for the isotope's tabulated quadrupole moment Q (Stone, IAEA, INDC(NDS)-0833, 2021).", "Spin–orbit coupling is left out, which can move the gradients at and beside Ce and In. In our tests it moved some heavy elements' by next to nothing, and Bi's in Bi₂Se₃ by over half.", "The remaining notes are on the crystal's structure and ground state.", "r²SCAN leaves the 4f electron of trivalent Ce at the Fermi level, which can make an insulator a metal. A partly filled 4f shell has several states in r²SCAN, and a calculation can end in one that is up to 0.1 eV per atom above the lowest."], "caution": "Some of these results are doubtful; see the notes after them.", "structure": {"cell": {"a": 11.959, "b": 4.867, "c": 4.903, "beta": 107.63}, "sites": [["Ce", "4i", 0.133, 0, 0.3423], ["Ru", "4i", 0.1933, 0, 0.818], ["In", "4i", 0.4212, 0, 0.1892]], "relaxed_in": "r²SCAN", "starting_structure": "a calculated one from the Alexandria database"}, "values": {"sites": {"Ce": {"Vzz_1e21_V_per_m2": null}, "Ru": {"Vzz_1e21_V_per_m2": 22.6, "asymmetry": 0.48, "isotope": "101Ru", "quadrupole_coupling_size_MHz": 251, "highest_NQR_line_MHz": 72.3}, "In": {"Vzz_1e21_V_per_m2": 9.77, "asymmetry": 0.47, "Vzz_axis": "at 80° to its shortest bond (to Ru)", "isotope": "115In", "quadrupole_coupling_size_MHz": 182, "highest_NQR_line_MHz": 29.9}}}, "ground_state": {"method": "r²SCAN", "program": "dft", "energy_above_hull_meV_per_atom": 0, "magnetic_order": "none"}, "notes_on_the_results": {"notes": ["In 10²¹ V/m², Vzz comes out as +22.3 (asymmetry 0.00) at Ce. That isn't given as a value, since the f shell may be partly filled, and this calculation can't be relied on for which of its orbitals are filled.", "By Löwdin's projections, In's p orbital along the axis of Vzz holds 0.68 electrons, and the two across it 0.78 each on average. These counts move charge from anions to cations, so they compare only between sites with like neighbours, and to about 0.03 electron. In our tests an imbalance of under 0.2 electron followed the gradient poorly.", "At Ru, a coarser mesh of k-points may change the gradient by up to a quarter, or by 0.04 × 10²¹ V/m² where it is small."]}, "run_times": {"this_property": ["r²SCAN single point with electric field gradients, 2 runs (6 atoms): 81 s (1,620 k-points) and 2.3 min (3,087 k-points) on 16 vCPUs (Intel Xeon).", "r²SCAN single point (6 atoms, 720 k-points): 3.1 min on 4 vCPUs (Intel Xeon).", "Together these used 71 vCPU-minutes."]}}